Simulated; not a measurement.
{"formula": "PaOTeI", "space_group": "R3m", "property": "effective masses", "method": {"name": "r²SCAN+rVV10 without spin–orbit coupling or phonons, as the bare bands' conductivity masses, averaged over each edge's carriers at 300 K", "program": "The DFT code and BoltzTraP2 26.3.1", "known_error": "We have no test on f bands, whose masses depend strongly on the functional."}, "notes": ["A carrier's mass is the harmonic mean over directions.", "The distance to the next band is the least at one k-point, among the states within 0.1 eV of the edge.", "In reality an actinide's 5f bands are much changed by spin–orbit coupling and by correlation, which are left out, so the figures for any edge that is made of them are only a rough guide.", "Coordinates of k are in the reciprocal axes of the conventional cell.", "The remaining notes are on the crystal's structure and ground state.", "Few compounds of Pa have been made, so a missing competing phase is likelier than usual.", "The ground state's two gaps alone don't show whether spin–orbit coupling has inverted the bands.", "Where empty 5f levels set the gap, that in r²SCAN+rVV10 can be far narrower than a hybrid functional's, and we haven't tested it against measurement.", "With spin–orbit coupling a gap in r²SCAN+rVV10 is usually too narrow, unless the bands are inverted, so it needn't be nearer the real one than the gap without."], "caution": "Some of these results are doubtful; see the notes after them.", "structure": {"cell": {"a": 3.914, "c": 23.597}, "sites": [["Pa", "3a", 0, 0, 0], ["O", "3a", 0, 0, 0.3273], ["Te", "3a", 0, 0, 0.7566], ["I", "3a", 0, 0, 0.5642]], "relaxed_in": "r²SCAN+rVV10", "starting_structure": "a calculated one from the Alexandria database"}, "values": {"electron_mass_mₑ": 2.9, "electron_masses_by_direction_mₑ": {"in the ab plane": 5.3, "along c": 1.5}, "electron_density_of_states_mass_mₑ": 7.9, "effective_density_of_conduction_states_at_300_K_per_cm3": 5.5e+20, "conduction_bottom_at": "near k = (0, 0.21, 0.22)", "distance_to_the_next_conduction_band_eV": 0.42, "hole_mass_mₑ": 1.0, "hole_masses_by_direction_mₑ": {"in the ab plane": 0.75, "along c": 3.3}, "hole_density_of_states_mass_mₑ": 2.0, "effective_density_of_valence_states_at_300_K_per_cm3": 7.2e+19, "valence_top_at": "Γ", "distance_to_the_next_valence_band_eV": 0.0}, "ground_state": {"method": "r²SCAN+rVV10", "program": "dft", "energy_above_hull_meV_per_atom": 11, "magnetic_order": "none"}, "notes_on_the_results": {"notes": ["Two bands meet at the valence top, to within 5 meV.", "HSE06 puts the conduction bottom at Γ, so the electrons' masses may differ from these.", "Spin–orbit coupling may invert these bands, which would make these masses false."]}, "run_times": {"this_property": ["r²SCAN+rVV10 single point with band energies, 6 runs (4 atoms, 256 k-points): from 14 s (bands at 66 k-points) to 37 s (bands at 320 k-points) on 4 vCPUs (Intel Xeon), summing to 2.2 min.", "BoltzTraP2, band interpolation and Boltzmann transport (4 atoms, 4 bands, 676 irreducible k-points): 37 s on 4 vCPUs (AMD EPYC).", "Together these used 11 vCPU-minutes."]}}